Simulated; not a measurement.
{"formula": "AlCr5Se8", "space_group": "F-43m", "property": "lattice thermal conductivity", "of": {"temperature_K": 600}, "method": {"name": "the phonons' Boltzmann equation with three-phonon, four-phonon and isotope scattering but none by spins, and wave-like tunnelling between branches, on forces from r²SCAN", "program": "The DFT code, phono3py 4.13 and FourPhonon 1.3, with our own scripts for the force constants", "known_error": "In our test of r²SCAN near 300 K on 44 crystals that are bonded in three dimensions, it lay typically 13% above single crystals' measured values and 50% above polycrystals', and one in ten was off by a factor of 2. None of those was a metal or a magnet, or held hydrogen."}, "notes": ["The crystal is taken as perfectly ordered, and any mixing of its elements on one kind of site, as in a solid solution, would usually lower the conductivity, and greatly if their masses differ widely.", "The conductivity is a mean over directions, for the perfect lattice as it is at 0 K, whether or not that survives to this temperature.", "The force constants were fitted to the forces in 56 randomly displaced supercells, with Born charges found by perturbation theory with PBEsol+U, on the crystal as relaxed in that, with a U of 2.8 eV on Cr.", "The forces are those of the ferromagnetic state that was calculated, at 0 K. Heat that the spins carry is left out, and so is their scattering of phonons. That scattering would lower the lattice's part, above all where the spins are disordered. In our test at 300 K, MnF₂, MnO and MnTe, and NiO and Fe₂O₃ with a U, came out at 0.7 to 1.4 times their measured conductivities, but Cr₂O₃ at 3.4 times.", "The strongest bonds set the cubic forces' share, which says little of a loosely held atom.", "The carriers' medians are weighted by the heat that each mode carries, and that of the free path needn't be the product of the other two. These medians follow whichever modes still carry the heat, so more scattering can raise them.", "Branches are counted from the lowest at each wavevector.", "The phonons' mesh has 729 wavevectors, and a listed mode's share of the heat is that of all its equivalent wavevectors together. The modes nearest Γ also stand for the longer waves that the mesh misses, so their shares, and those of the lowest frequencies, depend on the mesh.", "Tunnelling between branches is in the conductivity, and is left out of the shares of the heat and of the medians.", "An element's sites are numbered in the order in which the structure lists them.", "The heat capacity and the diffusivity too are the vibrations' alone.", "Wavevectors q are in the reciprocal axes of the conventional cell.", "The remaining notes are on the crystal's structure and ground state.", "r²SCAN can choose the wrong magnetic order, or give one to a crystal that really has none."], "caution": "The crystal's structure or ground state is in some doubt; see the notes after the results.", "values": {"conductivity_W_per_m_K": 4.7, "isotopically_pure_conductivity_W_per_m_K": 4.8, "conductivity_in_100_nm_grains_W_per_m_K": 2.7, "frequency_below_which_heat_is_carried_in_100_nm_grains_cm-1": {"50%": 54, "90%": 120}, "percent_of_heat_by_the_lowest_three_branches_in_100_nm_grains": 76, "lattice_thermal_diffusivity_mm2_per_s": 2.5, "isochoric_heat_capacity_MJ_per_m3_K": 1.91, "heat_carriers": {"median_free_path_nm": 70, "median_speed_km_per_s": 2.4, "median_lifetime_ps": 18, "percent_of_heat_capacity_that_carries_half_the_heat": 0.63}, "frequency_below_which_heat_is_carried_cm-1": {"50%": 41, "90%": 99}, "percent_of_heat_by_frequency_cm-1": {"0 to 20": 16, "20 to 40": 30, "40 to 60": 27, "60 to 80": 13, "80 to 100": 5, "100 to 120": 4, "120 to 140": 2, "over 140": 3}, "percent_of_heat_by_branch": {"1": 24, "2": 34, "3": 28, "4": 1, "5": 1, "6": 2, "7 to 42": 10}, "modes_that_carry_the_most_heat": [{"branch": 3, "at": "q = (1/9, 1/9, 1/9)", "equivalent_wavevectors": 8, "frequency_cm-1": 30, "speed_km_per_s": 4.9, "lifetime_ps": 66, "percent_of_heat": 9.6}, {"branch": 1, "at": "q = (2/9, 0, 0)", "equivalent_wavevectors": 6, "frequency_cm-1": 19, "speed_km_per_s": 2.6, "lifetime_ps": 160, "percent_of_heat": 4.6}, {"branch": 2, "at": "q = (2/9, 0, 0)", "equivalent_wavevectors": 6, "frequency_cm-1": 19, "speed_km_per_s": 2.6, "lifetime_ps": 160, "percent_of_heat": 4.6}, {"branch": 3, "at": "q = (1/3, 1/9, 1/9)", "equivalent_wavevectors": 24, "frequency_cm-1": 54, "speed_km_per_s": 4.3, "lifetime_ps": 17, "percent_of_heat": 4.1}, {"branch": 2, "at": "q = (1/3, 1/9, 1/9)", "equivalent_wavevectors": 24, "frequency_cm-1": 30, "speed_km_per_s": 2.4, "lifetime_ps": 54, "percent_of_heat": 4.0}, {"branch": 2, "at": "q = (2/9, 2/9, 0)", "equivalent_wavevectors": 12, "frequency_cm-1": 27, "speed_km_per_s": 2.7, "lifetime_ps": 67, "percent_of_heat": 3.4}, {"branch": 2, "at": "q = (1/9, 1/9, 1/9)", "equivalent_wavevectors": 8, "frequency_cm-1": 14, "speed_km_per_s": 2.4, "lifetime_ps": 97, "percent_of_heat": 3.3}, {"branch": 1, "at": "q = (1/9, 1/9, 1/9)", "equivalent_wavevectors": 8, "frequency_cm-1": 14, "speed_km_per_s": 2.4, "lifetime_ps": 97, "percent_of_heat": 3.3}], "heat_capacity_weighted_anharmonic_linewidth_percent_of_frequency": 1.6, "cubic_forces_at_classical_thermal_displacements_percent_of_harmonic": 25, "four_phonon_percent_of_heat_carrying_phonons_scattering": 9, "tunnelling_percent_of_conductivity": 4}, "structure": {"cell": {"a": 10.602}, "sites": [["Al", "4a", 0, 0, 0], ["Cr", "4c", 0.25, 0.25, 0.25], ["Cr", "16e", 0.6221, 0.6221, 0.6221], ["Se", "16e", 0.3851, 0.3851, 0.3851], ["Se", "16e", 0.8677, 0.8677, 0.8677]], "relaxed_in": "r²SCAN", "starting_structure": "a calculated one from the Alexandria database"}, "ground_state": {"method": "r²SCAN", "program": "dft", "energy_above_hull_meV_per_atom": 0, "magnetic_order": "ferromagnetic"}, "notes_on_the_results": {"notes": ["The conductivity would be 10% higher without four-phonon scattering, and 1% lower in the relaxation-time approximation.", "Our own correction for the longest sound waves, which phono3py's mesh samples poorly, gives 14% of the conductivity.", "The grains' walls are taken to scatter every phonon. The conductivity in grains includes 0.20 W/(m K) of tunnelling, which was calculated again with the walls' scattering added to the modes' widths.", "Tunnelling isn't calculated again for the mean values without four-phonon scattering and with one isotope of each element, but is held at 0.20 W/(m K).", "By the fitted force constants, the lowest optical mode at Γ is 95 cm⁻¹, with 71% of its kinetic energy on Se (44% on Se1 and 26% on Se2) and 29% on Cr (29% on Cr2); and the lowest mode of the waves that double the cell, at L, is 51 cm⁻¹, moving the atoms mostly across the wavevector, with 70% of its kinetic energy on Se (42% on Se1 and 28% on Se2) and 29% on Cr (24% on Cr2). A mode can be low because its atoms are heavy, so these shares needn't show which atom is held most loosely.", "A separate calculation of its harmonic spectrum, by frozen waves, found no imaginary mode at its own wavevectors.", "The remaining notes are on the crystal's structure and ground state.", "Without a U, the gap in r²SCAN of a compound with moments on an open d shell can be several times too narrow."]}, "run_times": {"this_property": ["Drawing of randomly displaced supercells: 1 s on 4 vCPUs (AMD EPYC).", "r²SCAN single point, 60 runs (spin-polarised): from 55 s (42 atoms, 24 k-points) to 2.7 min (70 atoms, 16 k-points) on 16 vCPUs (AMD EPYC), summing to 1.7 h.", "PBEsol+U single point, 14 runs (14 atoms, spin-polarised): from 8 s (16 k-points, light settings) to 27 s (3×3×3 k-mesh) on 4 vCPUs (AMD EPYC), summing to 4.1 min.", "PBEsol+U search for the lowest filling of the orbitals, 2 runs (14 atoms, 2×2×2 k-mesh, spin-polarised, light settings): 6 to 11 s each on 4 vCPUs (AMD EPYC).", "PBEsol+U relaxation (14 atoms, 4×4×4 k-mesh, spin-polarised, 5 steps): 32 s on 4 vCPUs (AMD EPYC).", "PBEsol+U single point with band energies, 3 runs (14 atoms, 5×5×5 k-mesh, spin-polarised): from 27 s (bands at 12 k-points) to 49 s (bands at 33 k-points) on 4 vCPUs (AMD EPYC), summing to 1.8 min.", "PBEsol+U DFPT permittivity and Born charges with their ground state (14 atoms, 5×5×5 k-mesh, further k-points of its own for the field's response, spin-polarised): 56 s on 16 vCPUs (AMD EPYC).", "phono3py and FourPhonon, phonon Boltzmann transport with three-phonon scattering and randomly sampled four-phonon processes, after a fit of force constants to given forces (14 atoms, 729 three-phonon q-points): 1.8 min on 16 vCPUs (AMD EPYC).", "Together these used 28 vCPU-hours."]}}